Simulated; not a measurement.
{"series": "Exchange of hydroxide, oxide or water for C₆H₆O, to give M(VI) with 1 × phenolate, at a net charge of −1", "what_changes": "the element M", "about": "These values are gathered from the members' own records, and the series may have further members that aren't given here. A pair of members is compared in the methods that have both. The methods disagree on it if two put it in opposite orders, each by more than any stated margin, and it's otherwise too close to tell if one is within that margin. Signs are counted likewise. A percentage is null where the mean size is within the margin. Agreement between methods doesn't show that they're right.", "quantities": [{"quantity": "log₁₀ K of exchange, with 12 outer waters", "methods_and_checks": ["Single points in def2-TZVPD and SMD water, with any CCSD(T) in a local approximation (DLPNO) and near its basis limit, on B3LYP-D4's structures and vibrations of the lowest forms that a learned potential proposed, at 25 °C. Any CCSD(T) has ωB97M-V's outer waters. All methods share their arrangements, which scatter by about 6 kJ/mol a solute, so small differences between members may be chance. We found too few measured constants of this sort to check it. As a rough guide, this is the check of our binding constants. Against 553 binding constants that were measured, or follow from measured constants, ωB97M-V's values with 12 outer waters were 2.5 powers of ten off on average (50% of their mean size), with a mean error of +1.8.", "The local approximation can err more for a metal's oxo ions than for other species. On seven such reactions it was within 0.04 eV of canonical CCSD(T) for four, and off by 1.0, 2.2 and 2.3 powers of ten for the rest, the last being for HMnO₄'s pKa with no outer waters, which it puts at −2.0 against the canonical −4.3 (about 50% off)."], "members": [{"member": "Mo", "note": "[MoO₃(OH)]⁻ + C₆H₆O ⇌ [MoO₃(C₆H₅O)]⁻ + H₂O.", "ωB97M-V": -0.8, "PBE0-D3(BJ)": -2.1, "r²SCAN-D4": -2.0, "CCSD(T)": 0.5}, {"member": "W", "note": "[WO₃(OH)]⁻ + C₆H₆O ⇌ [WO₂(C₆H₅O)(OH)₂]⁻.", "ωB97M-V": -1.2, "PBE0-D3(BJ)": -4.2, "r²SCAN-D4": -2.5, "CCSD(T)": -2.2}], "agreement": {"margin": 0.5, "all methods": {"on_each_member's_sign": {"agree": 1, "disagree": 0, "too_close_to_tell": 1}, "on_each_pair's_order": {"agree": 0, "disagree": 0, "too_close_to_tell": 1}}, "PBE0-D3(BJ) against ωB97M-V": {"on_each_member's_sign": {"agree": 2, "disagree": 0}, "on_each_pair's_order": {"agree": 0, "disagree": 0, "too_close_to_tell": 1}, "mean_difference": -2.15, "mean_absolute_difference_as_percent_of_the_mean_size": 215.0, "mean_absolute_difference_in_changes_between_members_as_percent_of_their_mean_size": null}, "r²SCAN-D4 against ωB97M-V": {"on_each_member's_sign": {"agree": 2, "disagree": 0}, "on_each_pair's_order": {"agree": 0, "disagree": 0, "too_close_to_tell": 1}, "mean_difference": -1.25, "mean_absolute_difference_as_percent_of_the_mean_size": 125.0, "mean_absolute_difference_in_changes_between_members_as_percent_of_their_mean_size": null}, "CCSD(T) against ωB97M-V": {"on_each_member's_sign": {"agree": 1, "disagree": 0, "too_close_to_tell": 1}, "on_each_pair's_order": {"agree": 0, "disagree": 0, "too_close_to_tell": 1}, "mean_difference": 0.15, "mean_absolute_difference_as_percent_of_the_mean_size": 115.0, "mean_absolute_difference_in_changes_between_members_as_percent_of_their_mean_size": null}}}, {"quantity": "log₁₀ K of exchange, with no outer waters", "methods_and_checks": ["Single points in def2-TZVPD and SMD water, with any CCSD(T) in a local approximation (DLPNO) and near its basis limit, on B3LYP-D4's structures and vibrations of the lowest forms that a learned potential proposed, at 25 °C. Each species' form was chosen by ωB97M-V, allowing for outer waters, and so needn't be its lowest without them, or in another method. We found too few measured constants of this sort to check it. As a rough guide, this is the check of our binding constants. Against 553 binding constants that were measured, or follow from measured constants, ωB97M-V's values with no outer waters were 9.3 powers of ten off on average (185% of their mean size), with a mean error of +9.3.", "The local approximation can err more for a metal's oxo ions than for other species. On seven such reactions it was within 0.04 eV of canonical CCSD(T) for four, and off by 1.0, 2.2 and 2.3 powers of ten for the rest, the last being for HMnO₄'s pKa with no outer waters, which it puts at −2.0 against the canonical −4.3 (about 50% off)."], "members": [{"member": "Mo", "note": "[MoO₃(OH)]⁻ + C₆H₆O ⇌ [MoO₃(C₆H₅O)]⁻ + H₂O.", "ωB97M-V": -2.4, "PBE0-D3(BJ)": -1.9, "r²SCAN-D4": -2.1, "LC-ωPBE-D3(BJ)": -2.0, "CCSD(T)": -1.1}, {"member": "W", "note": "[WO₃(OH)]⁻ + C₆H₆O ⇌ [WO₂(C₆H₅O)(OH)₂]⁻.", "ωB97M-V": -4.0, "PBE0-D3(BJ)": -4.4, "r²SCAN-D4": -3.2, "LC-ωPBE-D3(BJ)": -3.8, "CCSD(T)": -5.1}], "agreement": {"margin": 0.5, "all methods": {"on_each_member's_sign": {"agree": 2, "disagree": 0}, "on_each_pair's_order": {"agree": 1, "disagree": 0}}, "PBE0-D3(BJ) against ωB97M-V": {"on_each_member's_sign": {"agree": 2, "disagree": 0}, "on_each_pair's_order": {"agree": 1, "disagree": 0}, "mean_difference": 0.05, "mean_absolute_difference_as_percent_of_the_mean_size": 14.1, "mean_absolute_difference_in_changes_between_members_as_percent_of_their_mean_size": 56.3}, "r²SCAN-D4 against ωB97M-V": {"on_each_member's_sign": {"agree": 2, "disagree": 0}, "on_each_pair's_order": {"agree": 1, "disagree": 0}, "mean_difference": 0.55, "mean_absolute_difference_as_percent_of_the_mean_size": 17.2, "mean_absolute_difference_in_changes_between_members_as_percent_of_their_mean_size": 31.2}, "LC-ωPBE-D3(BJ) against ωB97M-V": {"on_each_member's_sign": {"agree": 2, "disagree": 0}, "on_each_pair's_order": {"agree": 1, "disagree": 0}, "mean_difference": 0.3, "mean_absolute_difference_as_percent_of_the_mean_size": 9.4, "mean_absolute_difference_in_changes_between_members_as_percent_of_their_mean_size": 12.5}, "CCSD(T) against ωB97M-V": {"on_each_member's_sign": {"agree": 2, "disagree": 0}, "on_each_pair's_order": {"agree": 1, "disagree": 0}, "mean_difference": 0.1, "mean_absolute_difference_as_percent_of_the_mean_size": 37.5, "mean_absolute_difference_in_changes_between_members_as_percent_of_their_mean_size": 150.0}}}, {"quantity": "the product's shortest bond from the centre to that ligand, in Å", "methods_and_checks": ["B3LYP-D4 in C-PCM water, with no outer waters. Each species' form was chosen by ωB97M-V, allowing for outer waters, and so needn't be its lowest without them, or in another method."], "members": [{"member": "Mo", "note": "In [MoO₃(C₆H₅O)]⁻.", "B3LYP-D4": 1.917}, {"member": "W", "note": "In [WO₂(C₆H₅O)(OH)₂]⁻.", "B3LYP-D4": 1.979}]}]}